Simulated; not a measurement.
{"material": "Cr₃Ge on AlGaN₂(0001)", "family": "contacts to nitride semiconductors", "design": {"semiconductor": "AlGaN2", "face": "(0001)", "contact": "Cr3Ge"}, "name": "Cr₃Ge on AlGaN₂(0001)", "semiconductor": "AlGaN2", "semiconductor_face": "(0001)", "contact": "Cr3Ge", "contact_structure": "A15", "contact_space_group": "Pm-3n", "spin": "none, so any magnetic order is left out", "terminating_element": null, "segregated_element": null, "method": "Periodic cells of alternating semiconductor and contact, each with two interfaces and its own orientation of the contact, which takes the strain. The learned potential PET-MAD chose each cell's endings and arrangement. Our DFT code then relaxed all but the semiconductor's middle in r²SCAN (PAW, 480 eV). A barrier joins r²SCAN's Fermi level to the bulk's HSE06 band edges through the electrostatic potential in that middle, with spin–orbit coupling in the valence edge. It is the named face's, and the interface energy is the mean of that face's and the opposite one's. The interface energy is against the bulk semiconductor and the strained contact, whose strain energy is the learned potential's, at the chemical potentials given, which are in the middle of any range that is left free, and against the pure element for any added atoms. That with no reservoir has each cell at the potentials that favour it least, of those that the two crystals allow with the difference between the two mixed elements held as given. A relaxation has settled once its forces are under 0.12 eV/Å and the next step promises under 0.03 eV, or once they are under 0.35 eV/Å and two steps have gained under 0.03 eV.", "check_against_measurements": {"summary": "This method failed its comparison with measurements on such contacts. Against published electron barriers of 13 contacts on GaN and AlN, it was 1.16 eV off (root mean square), though studies of n-type and p-type layers differ by more than that among themselves. Within one study, the difference between two contacts was 1.00 eV off, which is worse than the 0.42 eV of predicting none. AlGaN₂, BN, most compounds and interface energies are unchecked. That comparison came before the search was made to favour stoichiometric faces, and a rerun of most of its cases was still worse than predicting none. The calculated gaps of GaN and AlN are 3.15 and 5.61 eV, against a measured 3.43 (Liu et al., MRS Proceedings) and 6.02 (Physical Review B 82, 075208, 2010). So these values are this method's, and aren't known to be a real contact's.", "properties": {}}, "notes": ["across this face the ordered alloy is a stack of pure planes, and each face is tried with only three of its four endings, so which parent compound's layer the contact meets, and a surplus of up to a plane, needn't be a preference", "on this polar face the barrier is rough, as the potential's slope in the semiconductor's middle is followed in a straight line to the face", "every interface is clean and at 0 K; the search lets the outer 3 to 4 Å of each crystal mix, which for a reactive metal can take up most or all of the contact, as that may be only 11 Å thick", "the search is short and can miss the lowest arrangement, and the barriers have no image lowering or band bending", "the k-mesh is shifted to leave out the zone's centre, so states at a band's very edge aren't sampled; a negative barrier means that the Fermi level lies in the band, and its size is rough", "VASP supplied the band edges' small steps from the k-mesh to the true extrema, and the spin–orbit shift", "the two mixed elements' chemical potentials differ as the energies of formation of AlN and GaN do, or as nearly as the contact allows", "in choosing the cells, any more or less N than a stoichiometric face has was priced at whichever end of the semiconductor's range of chemical potentials favours it least", "AlGaN₂ is an ordered crystal, which stands for the alloy with equal parts", "the search could add or remove outer atoms, so the element that meets the contact needn't be the one that usually ends this face"], "electron_barrier_eV": 1.18, "hole_barrier_eV": 3.01, "hse06_band_gap_eV": 4.18, "interface_energy_J_per_m2": 2.25, "interface_energy_with_no_reservoir_J_per_m2": 2.46, "values_are": "means over the cells", "cells_without_a_result": 0, "barrier_standard_error_eV": 0.19, "barrier_standard_error_is": "from the 0.27 eV by which such a contact's cells usually scatter", "chemical_potentials_against_the_elements_eV": {"Al": -2.6, "Ga": -0.65, "N": -0.65, "Cr": -0.07, "Ge": -0.22}, "cells": [{"contact_face": "(111)", "contact_strains_percent": [-2.2, -2.2], "area_angstrom2": 34.3, "formula": "Al16Cr27Ga20Ge10N38", "electron_barrier_eV": 1.3, "hole_barrier_eV": 2.88, "interface_energy_J_per_m2": 2.02, "rough_electron_barrier_at_the_opposite_face_eV": 1.45, "k_mesh": [6, 6, 1], "largest_force_eV_per_angstrom": 0.105, "relaxation_settled": true, "thickest_mixed_layer_angstrom": 0.0, "contact_atoms": 37, "contact_atoms_over_3.6_angstrom_from_the_semiconductors": 23, "structure_from_the_learned_potential": {"lattice_angstrom": [[6.291, 0.0, 0.0], [-3.145, 5.448, 0.0], [-1.151, 2.485, 37.034]], "species": ["Ge", "Cr", "Cr", "Cr", "Ge", "Cr", "Cr", "Cr", "Ge", "N", "N", "N", "N", "Ga", "Ga", "Ga", "Ga", "N", "N", "N", "N", "Al", "Al", "Al", "Al", "N", "N", "N", "N", "Ga", "Ga", "Ga", "Ga", "N", "N", "N", "N", "Al", "Al", "Al", "Al", "N", "N", "N", "N", "Ga", "Ga", "Ga", "Ga", "N", "N", "N", "N", "Al", "Al", "Al", "Al", "N", "N", "N", "N", "Ga", "Ga", "Ga", "Ga", "N", "N", "N", "N", "Al", "Al", "Al", "Al", "N", "N", "N", "N", "Ga", "Ga", "Ga", "Ga", "N", "N", "Ge", "Cr", "Cr", "Cr", "Ge", "Cr", "Cr", "Cr", "Ge", "Cr", "Cr", "Cr", "Ge", "Cr", "Cr", "Cr", "Ge", "Cr", "Cr", "Cr", "Ge", "Cr", "Cr", "Cr", "Ge", "Cr", "Cr", "Cr"], "cartesian_positions_angstrom": [[4.718, 0.909, -14.703], [2.424, 1.377, -13.972], [2.318, 4.138, -13.974], [-0.024, 2.66, -13.966], [-1.571, 4.542, -13.384], [3.714, 0.012, -12.465], [4.448, 2.231, -12.468], [5.99, 0.475, -12.466], [1.573, 2.729, -12.21], [4.671, 2.696, -10.578], [0.048, 5.419, -10.575], [0.0, 0.053, -10.575], [1.573, 2.723, -10.361], [-1.573, 4.539, -9.974], [3.158, 1.762, -9.818], [-0.052, 1.831, -9.818], [1.613, 4.575, -9.816], [-1.573, 4.539, -7.965], [-0.01, 1.82, -7.888], [3.146, 1.804, -7.889], [1.582, 4.546, -7.888], [4.712, 2.737, -7.313], [-3.131, 5.446, -7.313], [-0.008, 5.435, -7.313], [1.573, 2.723, -7.308], [0.004, 0.0, -5.434], [-1.576, 2.73, -5.434], [3.141, -0.004, -5.434], [1.572, 2.724, -5.432], [1.574, 4.542, -4.755], [3.144, 1.815, -4.754], [-1.574, 4.541, -4.747], [-0.002, 1.818, -4.754], [1.573, 4.54, -2.798], [3.145, 1.816, -2.798], [-1.573, 4.54, -2.798], [0.0, 1.816, -2.798], [0.0, 0.0, -2.226], [-1.573, 2.724, -2.226], [3.145, 0.0, -2.226], [1.573, 2.724, -2.226], [0.0, 0.0, -0.334], [-1.573, 2.724, -0.334], [3.145, 0.0, -0.334], [1.573, 2.724, -0.334], [1.573, 4.54, 0.334], [3.145, 1.816, 0.334], [-1.573, 4.54, 0.334], [0.0, 1.816, 0.334], [1.573, 4.54, 2.3], [3.145, 1.816, 2.3], [-1.573, 4.54, 2.3], [0.0, 1.816, 2.3], [0.0, 0.0, 2.872], [-1.573, 2.724, 2.872], [3.145, 0.0, 2.872], [1.573, 2.724, 2.872], [0.002, 0.002, 4.774], [-1.573, 2.723, 4.78], [3.141, 0.001, 4.786], [1.57, 2.723, 4.772], [1.578, 4.538, 5.407], [3.142, 1.824, 5.419], [-1.579, 4.537, 5.419], [0.002, 1.816, 5.421], [1.584, 4.541, 7.379], [0.006, 1.813, 7.407], [3.14, 1.828, 7.411], [-1.583, 4.531, 7.43], [3.161, -0.003, 7.887], [4.729, 2.704, 7.945], [6.274, 0.007, 7.956], [1.561, 2.742, 7.967], [3.17, -0.011, 9.767], [1.549, 2.771, 9.884], [-1.545, 2.691, 9.9], [6.28, 0.004, 9.914], [-1.548, 4.538, 10.256], [3.121, 1.808, 10.405], [1.548, 4.561, 10.616], [0.04, 1.813, 10.639], [2.879, 1.394, 12.22], [0.151, 1.688, 12.556], [0.516, 5.19, 12.937], [1.876, 1.658, 13.566], [5.999, 0.293, 13.741], [-0.388, 2.949, 13.812], [3.537, 3.408, 14.358], [-1.126, 5.266, 14.995], [1.149, 3.83, 15.025], [4.426, 1.046, 15.056], [0.437, 1.578, 15.777], [-1.186, 3.4, 16.39], [2.809, 4.738, 16.419], [2.782, 2.052, 16.392], [0.416, 5.207, 17.04], [1.198, 0.205, 17.722], [5.141, 1.58, 17.718], [1.214, 2.938, 17.723], [3.567, 3.385, 18.405], [1.977, 5.207, 19.059], [2.795, 1.107, 19.062], [-0.36, 3.864, 19.064], [0.424, 1.578, 19.718], [4.349, 2.026, 20.376], [1.994, 3.397, 20.376], [-1.935, 4.752, 20.374], [0.42, 5.21, 21.084], [1.994, 1.558, 21.719], [-0.346, 2.949, 21.721], [5.908, 0.224, 21.72]]}, "structure_relaxed_in_r2scan": {"lattice_angstrom": [[6.291, 0.0, 0.0], [-3.145, 5.448, 0.0], [-1.283, 2.519, 37.033]], "species": ["Ge", "Cr", "Cr", "Cr", "Ge", "Cr", "Cr", "Cr", "Ge", "N", "N", "N", "N", "Ga", "Ga", "Ga", "Ga", "N", "N", "N", "N", "Al", "Al", "Al", "Al", "N", "N", "N", "N", "Ga", "Ga", "Ga", "Ga", "N", "N", "N", "N", "Al", "Al", "Al", "Al", "N", "N", "N", "N", "Ga", "Ga", "Ga", "Ga", "N", "N", "N", "N", "Al", "Al", "Al", "Al", "N", "N", "N", "N", "Ga", "Ga", "Ga", "Ga", "N", "N", "N", "N", "Al", "Al", "Al", "Al", "N", "N", "N", "N", "Ga", "Ga", "Ga", "Ga", "N", "N", "Ge", "Cr", "Cr", "Cr", "Ge", "Cr", "Cr", "Cr", "Ge", "Cr", "Cr", "Cr", "Ge", "Cr", "Cr", "Cr", "Ge", "Cr", "Cr", "Cr", "Ge", "Cr", "Cr", "Cr", "Ge", "Cr", "Cr", "Cr"], "cartesian_positions_angstrom": [[4.713, 0.91, -14.731], [2.454, 1.417, -14.005], [2.253, 4.148, -14.004], [-0.004, 2.61, -14.002], [-1.576, 4.541, -13.394], [3.716, 0.042, -12.474], [4.46, 2.212, -12.475], [5.967, 0.475, -12.475], [1.573, 2.723, -12.228], [4.653, 2.698, -10.564], [0.053, 5.408, -10.563], [0.006, 0.068, -10.564], [1.571, 2.724, -10.358], [-1.574, 4.541, -9.981], [3.152, 1.752, -9.827], [-0.062, 1.842, -9.828], [1.622, 4.579, -9.827], [-1.574, 4.54, -7.946], [-0.012, 1.824, -7.872], [3.143, 1.803, -7.872], [1.583, 4.546, -7.872], [4.709, 2.736, -7.319], [-3.132, 5.45, -7.319], [-0.007, 5.435, -7.318], [1.572, 2.724, -7.316], [0.005, 0.001, -5.423], [-1.577, 2.729, -5.423], [3.143, -0.005, -5.422], [1.572, 2.724, -5.421], [1.575, 4.54, -4.763], [3.144, 1.814, -4.763], [-1.573, 4.54, -4.755], [-0.002, 1.818, -4.763], [1.573, 4.54, -2.798], [3.145, 1.816, -2.798], [-1.573, 4.54, -2.798], [0.0, 1.816, -2.798], [0.0, 0.0, -2.226], [-1.573, 2.724, -2.226], [3.145, 0.0, -2.226], [1.573, 2.724, -2.226], [0.0, 0.0, -0.334], [-1.573, 2.724, -0.334], [3.145, 0.0, -0.334], [1.573, 2.724, -0.334], [1.573, 4.54, 0.334], [3.145, 1.816, 0.334], [-1.573, 4.54, 0.334], [0.0, 1.816, 0.334], [1.573, 4.54, 2.3], [3.145, 1.816, 2.3], [-1.573, 4.54, 2.3], [0.0, 1.816, 2.3], [0.0, 0.0, 2.872], [-1.573, 2.724, 2.872], [3.145, 0.0, 2.872], [1.573, 2.724, 2.872], [0.023, -0.001, 4.763], [-1.552, 2.716, 4.766], [3.164, -0.003, 4.772], [1.588, 2.719, 4.764], [1.601, 4.535, 5.422], [3.163, 1.819, 5.429], [-1.556, 4.53, 5.428], [0.021, 1.81, 5.438], [1.627, 4.534, 7.377], [0.039, 1.802, 7.407], [3.176, 1.819, 7.393], [-1.538, 4.518, 7.393], [3.193, -0.014, 7.91], [4.76, 2.703, 7.98], [6.338, -0.015, 7.99], [1.602, 2.731, 7.984], [3.213, -0.019, 9.762], [1.593, 2.753, 9.884], [-1.523, 2.676, 9.902], [6.38, -0.031, 9.912], [-1.449, 4.503, 10.482], [3.154, 1.787, 10.455], [1.617, 4.564, 10.595], [0.067, 1.789, 10.607], [2.788, 1.29, 12.241], [0.043, 1.688, 12.516], [0.422, 5.066, 12.841], [1.755, 1.679, 13.564], [5.884, 0.307, 13.713], [-0.553, 2.951, 13.739], [3.388, 3.444, 14.346], [-1.269, 5.34, 14.98], [0.965, 3.881, 14.995], [4.274, 1.074, 14.998], [0.281, 1.622, 15.731], [-1.327, 3.437, 16.365], [2.662, 4.78, 16.39], [2.631, 2.084, 16.365], [0.276, 5.244, 17.004], [1.058, 0.252, 17.684], [4.991, 1.619, 17.672], [1.074, 2.978, 17.686], [3.43, 3.426, 18.367], [1.845, 5.242, 19.028], [2.657, 1.147, 19.036], [-0.497, 3.899, 19.03], [0.282, 1.614, 19.697], [4.213, 2.066, 20.342], [1.86, 3.428, 20.343], [-2.072, 4.791, 20.346], [0.289, 5.244, 21.051], [1.853, 1.595, 21.716], [-0.484, 2.98, 21.716], [5.779, 0.264, 21.717]]}}, {"contact_face": "(111)", "contact_strains_percent": [-2.2, -2.2], "area_angstrom2": 34.3, "formula": "Al16Cr27Ga17Ge10N33", "electron_barrier_eV": 1.05, "hole_barrier_eV": 3.13, "interface_energy_J_per_m2": 2.48, "rough_electron_barrier_at_the_opposite_face_eV": 1.35, "k_mesh": [6, 6, 1], "largest_force_eV_per_angstrom": 0.089, "relaxation_settled": true, "thickest_mixed_layer_angstrom": 0.0, "contact_atoms": 37, "contact_atoms_over_3.6_angstrom_from_the_semiconductors": 23, "structure_from_the_learned_potential": {"lattice_angstrom": [[6.291, 0.0, 0.0], [-3.145, 5.448, 0.0], [-2.183, -0.903, 34.563]], "species": ["Ge", "Cr", "Cr", "Cr", "Ge", "Cr", "Cr", "Cr", "Ge", "N", "N", "N", "N", "Ga", "Ga", "Ga", "Ga", "N", "N", "N", "N", "Al", "Al", "Al", "Al", "N", "N", "N", "N", "Ga", "Ga", "Ga", "Ga", "N", "N", "N", "N", "Al", "Al", "Al", "Al", "N", "N", "N", "N", "Ga", "Ga", "Ga", "Ga", "N", "N", "N", "N", "Al", "Al", "Al", "Al", "N", "N", "N", "N", "Ga", "Ga", "Ga", "Ga", "Al", "Al", "N", "N", "Al", "N", "N", "Al", "Ga", "N", "Ge", "Cr", "Cr", "Cr", "Ge", "Cr", "Cr", "Cr", "Ge", "Cr", "Cr", "Cr", "Ge", "Cr", "Cr", "Cr", "Ge", "Cr", "Cr", "Cr", "Ge", "Cr", "Cr", "Cr", "Ge", "Cr", "Cr", "Cr"], "cartesian_positions_angstrom": [[-0.001, 1.811, -14.692], [2.298, 1.354, -13.972], [4.743, 0.055, -13.969], [-0.748, 4.024, -13.961], [3.143, 3.631, -13.347], [5.003, 2.227, -12.453], [0.297, 0.503, -12.452], [1.0, 2.702, -12.45], [-0.002, 5.447, -12.223], [4.706, 2.668, -10.565], [1.532, 2.76, -10.564], [0.056, 0.017, -10.564], [0.0, 5.446, -10.377], [1.636, 4.552, -9.863], [-1.591, 4.478, -9.861], [3.103, 1.861, -9.86], [-0.0, 1.814, -9.828], [-1.576, 4.524, -7.911], [1.589, 4.543, -7.912], [3.135, 1.826, -7.911], [0.0, 1.816, -7.891], [0.0, 5.447, -7.334], [1.572, 2.732, -7.304], [-3.138, 5.444, -7.304], [4.711, 2.719, -7.304], [0.002, 0.0, -5.428], [-1.575, 2.722, -5.428], [3.144, 0.0, -5.447], [1.57, 2.727, -5.428], [1.571, 4.544, -4.754], [3.142, 1.814, -4.754], [-1.57, 4.54, -4.754], [-0.001, 1.817, -4.751], [1.573, 4.54, -2.798], [3.145, 1.816, -2.798], [-1.573, 4.54, -2.798], [0.0, 1.816, -2.798], [0.0, 0.0, -2.226], [-1.573, 2.724, -2.226], [3.145, 0.0, -2.226], [1.573, 2.724, -2.226], [0.0, 0.0, -0.334], [-1.573, 2.724, -0.334], [3.145, 0.0, -0.334], [1.573, 2.724, -0.334], [1.573, 4.54, 0.334], [3.145, 1.816, 0.334], [-1.573, 4.54, 0.334], [0.0, 1.816, 0.334], [1.573, 4.54, 2.3], [3.145, 1.816, 2.3], [-1.573, 4.54, 2.3], [0.0, 1.816, 2.3], [0.0, 0.0, 2.872], [-1.573, 2.724, 2.872], [3.145, 0.0, 2.872], [1.573, 2.724, 2.872], [-0.005, 0.007, 4.774], [-1.57, 2.715, 4.777], [3.16, 0.02, 4.799], [1.554, 2.712, 4.779], [1.588, 4.518, 5.407], [3.135, 1.854, 5.435], [-1.574, 4.538, 5.36], [-0.009, 1.811, 5.456], [0.028, 5.471, 7.748], [-1.579, 2.777, 8.0], [-1.558, 4.542, 7.313], [3.127, 1.885, 7.455], [3.161, 5.388, 7.934], [-0.039, 1.782, 7.49], [1.601, 4.496, 7.391], [1.511, 2.716, 8.145], [-0.041, 5.237, 10.098], [1.135, 2.655, 10.013], [-2.376, 4.411, 10.417], [1.713, 1.443, 11.323], [-0.495, 2.73, 11.176], [1.705, 4.008, 11.325], [4.173, 0.968, 11.964], [0.253, 0.469, 12.52], [-0.666, 4.482, 12.494], [3.279, 3.229, 12.568], [0.941, 2.73, 13.327], [-1.399, 2.257, 13.967], [1.715, 5.013, 13.956], [2.563, 0.922, 13.946], [-2.187, 4.55, 14.569], [0.166, 1.363, 15.268], [2.537, 2.713, 15.263], [0.178, 4.098, 15.26], [4.106, 0.91, 15.951], [1.741, 0.434, 16.604], [-1.416, 3.193, 16.604], [2.553, 4.546, 16.606], [0.96, 2.726, 17.261], [0.171, 4.996, 17.918], [-0.611, 0.901, 17.916], [3.324, 2.273, 17.916], [-2.184, 4.539, 18.627], [1.765, 4.073, 19.269], [1.729, 1.354, 19.268], [-0.61, 2.745, 19.272]]}, "structure_relaxed_in_r2scan": {"lattice_angstrom": [[6.291, 0.0, 0.0], [-3.145, 5.448, 0.0], [-2.232, -0.866, 34.559]], "species": ["Ge", "Cr", "Cr", "Cr", "Ge", "Cr", "Cr", "Cr", "Ge", "N", "N", "N", "N", "Ga", "Ga", "Ga", "Ga", "N", "N", "N", "N", "Al", "Al", "Al", "Al", "N", "N", "N", "N", "Ga", "Ga", "Ga", "Ga", "N", "N", "N", "N", "Al", "Al", "Al", "Al", "N", "N", "N", "N", "Ga", "Ga", "Ga", "Ga", "N", "N", "N", "N", "Al", "Al", "Al", "Al", "N", "N", "N", "N", "Ga", "Ga", "Ga", "Ga", "Al", "Al", "N", "N", "Al", "N", "N", "Al", "Ga", "N", "Ge", "Cr", "Cr", "Cr", "Ge", "Cr", "Cr", "Cr", "Ge", "Cr", "Cr", "Cr", "Ge", "Cr", "Cr", "Cr", "Ge", "Cr", "Cr", "Cr", "Ge", "Cr", "Cr", "Cr", "Ge", "Cr", "Cr", "Cr"], "cartesian_positions_angstrom": [[-0.003, 1.817, -14.71], [2.258, 1.319, -13.985], [4.728, 0.107, -13.985], [-0.7, 4.023, -13.986], [3.142, 3.633, -13.362], [5.025, 2.24, -12.454], [0.271, 0.513, -12.452], [0.991, 2.696, -12.451], [-0.001, 5.45, -12.23], [4.695, 2.658, -10.55], [1.524, 2.775, -10.55], [0.068, 0.015, -10.55], [-0.001, 5.448, -10.368], [1.639, 4.564, -9.864], [-1.586, 4.47, -9.863], [3.09, 1.862, -9.863], [-0.002, 1.816, -9.845], [-1.576, 4.522, -7.896], [1.589, 4.546, -7.896], [3.131, 1.827, -7.896], [-0.001, 1.816, -7.873], [-0.0, 5.448, -7.338], [1.568, 2.732, -7.308], [-3.137, 5.448, -7.308], [4.712, 2.716, -7.308], [0.004, -0.001, -5.418], [-1.576, 2.721, -5.418], [3.145, 0.0, -5.437], [1.571, 2.728, -5.418], [1.572, 4.544, -4.76], [3.142, 1.814, -4.76], [-1.57, 4.539, -4.76], [-0.0, 1.816, -4.759], [1.573, 4.54, -2.798], [3.145, 1.816, -2.798], [-1.573, 4.54, -2.798], [0.0, 1.816, -2.798], [0.0, 0.0, -2.226], [-1.573, 2.724, -2.226], [3.145, 0.0, -2.226], [1.573, 2.724, -2.226], [0.0, 0.0, -0.334], [-1.573, 2.724, -0.334], [3.145, 0.0, -0.334], [1.573, 2.724, -0.334], [1.573, 4.54, 0.334], [3.145, 1.816, 0.334], [-1.573, 4.54, 0.334], [0.0, 1.816, 0.334], [1.573, 4.54, 2.3], [3.145, 1.816, 2.3], [-1.573, 4.54, 2.3], [0.0, 1.816, 2.3], [0.0, 0.0, 2.872], [-1.573, 2.724, 2.872], [3.145, 0.0, 2.872], [1.573, 2.724, 2.872], [0.008, -0.005, 4.758], [-1.557, 2.704, 4.762], [3.169, 0.013, 4.785], [1.567, 2.702, 4.769], [1.599, 4.512, 5.414], [3.152, 1.846, 5.452], [-1.562, 4.524, 5.377], [0.002, 1.796, 5.465], [0.045, 5.455, 7.772], [-1.538, 2.753, 8.062], [-1.535, 4.517, 7.308], [3.156, 1.866, 7.448], [3.188, 5.363, 7.955], [-0.009, 1.756, 7.458], [1.613, 4.488, 7.374], [1.533, 2.699, 8.119], [-0.141, 5.23, 10.099], [1.134, 2.683, 9.971], [-2.44, 4.472, 10.427], [1.692, 1.487, 11.298], [-0.529, 2.739, 11.072], [1.609, 4.033, 11.271], [4.135, 1.017, 11.912], [0.204, 0.528, 12.529], [-0.722, 4.513, 12.476], [3.224, 3.277, 12.556], [0.884, 2.775, 13.287], [-1.46, 2.309, 13.94], [1.669, 5.056, 13.925], [2.502, 0.954, 13.912], [-2.238, 4.593, 14.543], [0.119, 1.404, 15.239], [2.485, 2.763, 15.223], [0.126, 4.139, 15.228], [4.049, 0.954, 15.913], [1.687, 0.476, 16.578], [-1.464, 3.237, 16.584], [2.499, 4.591, 16.58], [0.911, 2.768, 17.242], [0.123, 5.039, 17.89], [-0.667, 0.95, 17.887], [3.272, 2.316, 17.89], [-2.236, 4.585, 18.605], [1.708, 4.112, 19.263], [1.677, 1.403, 19.261], [-0.655, 2.785, 19.26]]}}], "notes_on_the_results": {"notes": ["the search could add or remove atoms at the chemical potentials given, as if from a reservoir, and the interface energy includes what that gained; had the two crystals been their only source, with pure elements left over or the alloy's proportions shifted, the same cells would give 2.46 J/m², or less if those elements reacted in turn"]}, "run_times": ["structure search with the learned potential PET-MAD, 2 runs (103 to 111 atoms): 717 to 865 s each on 16 vCPUs (AMD EPYC).", "r²SCAN relaxation in our DFT code, 2 runs (103 to 111 atoms): 309 to 350 s each on 16 vCPUs (AMD EPYC).", "r²SCAN single point in our DFT code (111 atoms): 1,329 s on 16 vCPUs (AMD EPYC).", "r²SCAN single point in our DFT code (103 atoms): 169 s on 16 vCPUs (AMD EPYC)."]}